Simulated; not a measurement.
{"formula": "Nb3Sb2Te5", "space_group": "I-43m", "property": "relaxed structure and formation energy", "method": {"name": "r²SCAN", "program": "dft", "known_error": "On compounds other than oxides and halides in our tests, it missed measured formation enthalpies by 0.06 eV per atom and volumes by 1.6% on average. Its competing phases and elements may have used any of our builds. Put on one zero, their energies agreed within 0.13 meV per atom in nine of ten, but about one magnetic run in fifty ended in another state."}, "notes": ["A learned potential took the relaxation's first steps, and DFT finished it. No distortion of lower symmetry was looked for, except any that an order of spins or orbitals brings, so the crystal may be unstable against one.", "The values with spin–orbit coupling rest on a further run, with no atom moved. All the others leave it out.", "The hull is built from a list of measured and predicted phases of these elements, in the same method. Most of those were relaxed by a learned potential and then loosely by DFT, which in a few left the potential's cell as it was.", "In our tests the cohesive energies of 22 transition metals missed by 0.4 eV per atom on average, and a compound carries its elements' errors in proportion.", "A label such as Te1 counts that element's sites, in the structure's order.", "The formation energy is relative to bcc Nb, rhombohedral Sb and trigonal Te.", "Our list of phases has no other structure of this formula, so none was compared."], "caution": "Some of these results are doubtful; see the notes after them.", "structure": {"cell": {"a": 9.892}, "sites": [["Nb", "12e", 0.3429, 0, 0], ["Sb", "8c", 0.1659, 0.1659, 0.1659], ["Te", "8c", 0.3368, 0.3368, 0.3368], ["Te", "12d", 0.25, 0.5, 0]], "relaxed_in": "r²SCAN", "before_relaxation": {"source": "a calculated one from the Materials Project", "space_group": "I-43m", "cell": {"a": 9.908}, "sites": [["Nb", "12e", 0.3427, 0, 0], ["Sb", "8c", 0.1666, 0.1666, 0.1666], ["Te", "8c", 0.3374, 0.3374, 0.3374], ["Te", "12d", 0.25, 0.5, 0]]}}, "values": {"formation_energy_eV_per_atom": -0.463, "energy_above_hull_meV_per_atom": 6, "cohesive_energy_eV_per_atom": 4.04, "band_gap_eV": 1.05, "gap_is_direct": false, "least_direct_gap_eV": 1.24, "density_g_per_cm3": 7.96, "volume_Å3_per_atom": 24.2, "magnetic_order": "none", "formation_energy_with_spin_orbit_eV_per_atom": -0.456, "band_gap_with_spin_orbit_eV": 0.97, "least_direct_gap_with_spin_orbit_eV": 1.15, "dimensions_of_bonding": 3, "is_polar": false, "nearest_neighbours_Å": {"Nb–Te": 2.89, "Nb–Sb": 2.91}, "neighbours": {"Nb": "6 Te (2 at 2.89 and 4 at 2.92 Å), 2 Sb at 2.91 Å and 1 Nb at 3.11 Å [distorted NbTe₆ trigonal prism]", "Sb": "3 Nb at 2.91 Å and 4 Te (1 at 2.93 and 3 at 3.26 Å) [SbTe₄, with angles of 89 and 126°; 6 more Te at 3.78 Å]", "Te1": "3 Nb at 2.89 Å and 4 Sb (1 at 2.93 and 3 at 3.26 Å)", "Te2": "4 Nb at 2.92 Å and 4 Te at 3.50 Å"}, "lowest_mixture_of_other_formulas": [{"formula": "Nb3SbTe6", "space_group": "Pnma", "share_of_atoms": 0.833, "formation_energy_eV_per_atom": -0.506, "structure_is_by_analogy": true}, {"formula": "NbSb2", "space_group": "C2/m", "share_of_atoms": 0.15, "formation_energy_eV_per_atom": -0.319, "structure_is_from": "the Materials Project"}, {"formula": "Sb", "share_of_atoms": 0.017}], "energy_above_that_mixture_meV_per_atom": 6}, "notes_on_the_results": {"notes": ["Through its 6 Te, Nb shares a face with 1 Nb, edges with 2 Sb, and corners with 12 Nb (Nb–Te–Nb 112 to 136°) and 4 Sb. Through its 4 Te, Sb shares edges with 3 Nb and 3 Sb, and corners with 6 Nb and 6 Sb (Sb–Te–Sb 125°).", "The relaxed crystal is itself among the listed phases, one from the Materials Project, and the Materials Project or the COD lists a sample in its space group.", "No moments survive from a start with parallel spins.", "The band gap is indirect, from a point near k = (0.88, 0.11, 0.01) to P. The least direct gap lies at a point near k = (0.8, 0.13, 0.13). Here k is in the reciprocal axes of the conventional cell.", "Without spin–orbit coupling, a narrow gap in r²SCAN of a compound of Sb, Te, Hg or Tl can be too wide as well as too narrow."]}, "run_times": {"relaxation_and_ground_state": ["r²SCAN single point, 3 runs (20 atoms): from 12 s (3×3×3 k-mesh) to 29 s (3×3×3 k-mesh, spin-polarised) on 4 vCPUs (AMD EPYC), summing to 64 s.", "r²SCAN relaxation (20 atoms, 3×3×3 k-mesh, 5 steps): 27 s on 4 vCPUs (AMD EPYC).", "r²SCAN single point with band energies, 2 runs (20 atoms, 3×3×3 k-mesh): 15 s (bands at 22 k-points) and 23 s (bands at 38 k-points) on 16 vCPUs (AMD EPYC).", "r²SCAN single point with band energies (20 atoms, 3×3×3 k-mesh, bands at 19 k-points): 31 s on 4 vCPUs (AMD EPYC).", "r²SCAN+SOC single point with band energies (20 atoms, 3×3×3 k-mesh, bands at 11 k-points): 33 s on 16 vCPUs (AMD EPYC).", "Together these used 27 vCPU-minutes."]}}